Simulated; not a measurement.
{"formula": "Y3NiGa2", "space_group": "Pnma", "property": "magnetic ground state among collinear orders", "method": {"name": "r²SCAN", "program": "dft", "known_error": "On metals of V to Ni other than oxides and halides in our tests, it told rightly whether a magnet has a net moment or is an antiferromagnet in 82 of 96, made strong magnets' net moments 14% too large on average, and gave moments to 13 of 22 that have no magnetic order. Its competing phases and elements may have used any of our builds. Put on one zero, their energies agreed within 0.13 meV per atom in nine of ten, but about one magnetic run in fifty ended in another state."}, "notes": ["The moments are spins alone, and a site's is that within a sphere whose radius is about 0.4 of its atom's shortest bond.", "A label such as Y1 counts that element's sites, in the structure's order."], "caution": "Some of these results are doubtful; see the notes after them.", "values": {"magnetic_order": "ferrimagnetic", "kind_of_order_is_decided_in_this_method": false, "net_moment_μB_per_formula_unit": 0.34, "magnetisation_T": 0.029, "site_moments_μB": {"Y1": 0.04, "Y2": 0.05, "Y3": 0.04, "Ni": -0.07}, "spin_polarisation_at_fermi_level_percent": -10, "list_of_orders": [{"order": "weak moments", "energy_meV_per_magnetic_atom": 0}, {"order": "no moments", "energy_meV_per_magnetic_atom": 5.2}]}, "structure": {"cell": {"a": 11.619, "b": 4.243, "c": 11.119}, "sites": [["Y", "4c", 0.0515, 0.25, 0.1313], ["Y", "4c", 0.2231, 0.25, 0.806], ["Y", "4c", 0.3822, 0.25, 0.0622], ["Ni", "4c", 0.1242, 0.25, 0.3797], ["Ga", "4c", 0.3051, 0.25, 0.5038], ["Ga", "4c", 0.4795, 0.25, 0.8135]], "relaxed_in": "r²SCAN", "starting_structure": "a calculated one from the Alexandria database"}, "ground_state": {"method": "r²SCAN", "program": "dft", "energy_above_hull_meV_per_atom": 23}, "notes_on_the_results": {"notes": ["By their coarse meshes of k-points, the list's energies can be several meV off.", "The polarisation is averaged over about 0.1 eV, and is negative since it favours the minority spin.", "The magnetic order is undecided, since a rougher run with opposed spins, which are slight within the atomic spheres, ended near or below parallel spins and wasn't followed up. The values are for the lowest of the other states. Spins are opposed in all of the Ni–Y2 pairs at 2.88 Å and in all of the Ni–Y3 pairs at 2.88 Å. DFT often gives a metal weak moments that the real one lacks, so this one's may not be real.", "No state is clearly lower than this one, of those found from 11 collinear starts. The list's distances and energies, per Y or Ni atom, are from rougher runs with fewer k-points, on the structure relaxed from parallel spins. With the two compared states relaxed and with the full k-points, the best other state whose large spins aren't parallel, which has no moments, lies 4.5 meV per Y or Ni atom higher. One rougher run, whose opposed spins are slight within the atomic spheres, ended 2.6 meV per Y or Ni atom above parallel spins, and isn't counted among the other states. So parallel spins may lead by less or not at all."]}}